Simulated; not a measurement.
{"material": "amorphous SiO₂/largely crystalline HfO₂ with an oxide layer of 75% Ge and 25% Zr", "family": "dipole layers between amorphous silica and largely crystalline hafnia", "design": {"dopant": "Zr", "codopant": "Ge", "share": 75}, "added_cations_1e14_per_cm2": {"Ge": 5.44, "Zr": 1.81}, "method": "Learned potentials made this structure. NEP89 quenched the two films, and PET-MAD relaxed them, and then, with every mass set to 25 u, melted the middle of the stack at 5000 K, held it at 3200 K for 4.5 ps, cooled it to 1400 K in 9 ps and then to 100 K, and relaxed it. r²SCAN at 500 eV (PAW, Γ point, dipole correction) then relaxed it for up to 12 steps, towards 0.12 eV/Å. Atoms tagged 0 stayed where the potentials put them, and those tagged 2 moved as one body. The undoped stacks' and crystalline oxides' values were calculated beforehand in the DFT code, with the same PAW files. A threshold shift is the vacuum step of a blank, which is the same stack with a layer of HfO₂, less this stack's.", "check_against_measurements": "This method missed its check: for six elements, differences between mean shifts were 0.32 V off, where 0.25 was allowed and predicting no change gives 0.44. That supports a large change's direction, and not its size. The other quantities are unchecked. No measured shift was compared for Ge. No measured shift was compared for Zr.", "limits": "There is no silicon channel, gate metal or fixed charge, and the layer was put at the interface by hand. The potentials have no explicit long-range electrostatics. PET-MAD's energies favour large dipoles more than r²SCAN's do, so it probably exaggerates differences between layers. The slab's free faces can set its gap. The melt's height is fixed by an assumed volume for each oxide, which the added thickness mostly repeats.", "note": "This is one small glass. Its step scatters from glass to glass by 0.6 to 1.2 V, depending on the layer, so only the mean of many is a prediction. A state's shares are as the DFT code divides it among the atoms, and another division would give other shares.", "zero_of_the_shifts": "The blank only adds HfO₂ to HfO₂, which should shift nothing, yet its vacuum step lies 0.26 ± 0.05 V from that of the stack with no layer, for an unknown cause. So the zero of these shifts is unsure by about that much, and those from the blank were mostly more negative than the measured ones. This layer's mean shift is negative from the blank and positive from the stack with no layer, so the calculation doesn't show which way it moves a threshold.", "threshold_shift_of_all_cells_V": {"mean": -0.076, "standard_error": 0.07, "cells": 124, "mean_from_the_stack_with_no_layer": 0.179}, "r2SCAN": {"vacuum_step_hafnia_less_silica_eV": -1.659, "slab_gap_eV": 4.213, "highest_filled_state_shares": {"Si": 0.0, "O": 0.94, "Hf": 0.03, "Ge": 0.0, "Zr": 0.03}, "lowest_empty_state_shares": {"Si": 0.0, "O": 0.38, "Hf": 0.31, "Ge": 0.01, "Zr": 0.3}, "threshold_shift_V": -0.363, "largest_force_left_eV_per_angstrom": 0.101, "dopants": {"Ge": {"effective_coordination_number": 4.15, "oxygen_bond_angstrom": 1.764, "share_of_its_oxygens_on_Si": 0.26, "share_of_its_oxygens_on_Hf": 0.42}, "Zr": {"effective_coordination_number": 5.31, "oxygen_bond_angstrom": 2.076, "share_of_its_oxygens_on_Si": 0.0, "share_of_its_oxygens_on_Hf": 0.91}}, "Si_O_Si_bridges": 44, "oxygens_on_one_Si": 8, "O_O_bonds": 0}, "structure_from_the_learned_potentials": {"cell_angstrom": [10.5, 10.5, 29.0], "elements": "Si O O Si O O Si O O O O O O O O O O O Si Si O Si O O O O Si Si O O Si O O Si Si O Si O Si Si O O O O Si Si O O O O O O O Si Si O O O Si Si Si O O Si O O O Si O O O Si O Hf Hf O Hf O O O Hf O O Hf O O O O O O Hf Hf Hf O O O O Hf O Hf Hf O O Hf Hf O O Hf O Hf Hf O Hf O Hf O Hf O O O O O Hf O O Hf O O O Hf O O O O O O O O O O O Hf O Hf O O O O Ge O O Ge O Ge Zr O O Ge Zr O O O O O O Ge Ge O", "tags": "110110010111001001101111011001000100010100000111100100100011011010001010111222122112212221121211222211121221122221121111221122121121211221221112111111111111111111111111", "positions_angstrom": [[5.119, 9.815, 11.098], [3.76, 6.681, 9.86], [6.627, 9.704, 5.48], [10.062, 2.356, 12.338], [10.405, 9.251, 17.939], [6.718, 4.893, 7.674], [4.509, 2.993, 8.387], [5.874, 2.943, 9.252], [7.6, 8.615, 7.772], [0.604, 1.16, 16.793], [5.746, 5.851, 11.488], [6.478, 9.992, 10.193], [5.556, 5.339, 5.337], [1.045, 4.351, 5.998], [5.78, 10.338, 16.22], [8.348, 3.036, 8.337], [1.243, 9.675, 5.611], [7.647, 4.592, 10.247], [1.423, 4.624, 12.38], [0.204, 8.68, 6.388], [4.971, 8.3, 11.653], [1.318, 0.396, 11.337], [3.227, 3.901, 15.95], [0.111, 7.479, 10.515], [4.457, 6.346, 7.456], [1.873, 1.731, 10.549], [5.148, 7.058, 10.628], [7.862, 9.688, 6.557], [9.864, 2.401, 6.3], [1.562, 4.321, 10.768], [4.021, 10.445, 8.497], [7.293, 3.114, 5.889], [2.915, 6.08, 5.364], [0.976, 2.991, 9.994], [3.371, 5.82, 8.519], [4.822, 3.277, 6.808], [7.117, 3.914, 8.918], [0.665, 10.02, 10.185], [1.555, 5.878, 6.253], [7.26, 5.304, 11.637], [3.652, 4.265, 8.937], [3.831, 10.454, 5.376], [1.917, 5.953, 7.834], [3.85, 1.557, 8.586], [6.113, 4.17, 6.335], [3.284, 5.003, 14.722], [6.38, 7.473, 9.635], [0.609, 6.018, 12.569], [0.204, 0.88, 12.415], [1.891, 1.73, 6.229], [5.171, 9.845, 7.515], [2.818, 4.578, 13.205], [8.015, 0.734, 7.046], [0.844, 2.901, 6.734], [9.977, 7.007, 11.956], [9.223, 9.119, 5.879], [2.683, 10.059, 7.661], [0.941, 3.118, 8.347], [10.343, 8.803, 9.579], [7.272, 8.798, 9.361], [2.395, 0.167, 6.174], [2.236, 6.188, 15.097], [9.729, 8.189, 13.068], [8.362, 2.306, 6.866], [3.954, 9.881, 9.968], [4.749, 7.971, 5.458], [0.517, 7.113, 5.996], [4.431, 6.442, 5.842], [8.769, 9.002, 9.91], [0.293, 8.938, 7.995], [10.007, 2.748, 10.73], [5.069, 9.499, 5.916], [10.276, 0.384, 19.96], [6.397, 2.221, 19.599], [9.16, 7.417, 18.018], [3.766, 9.184, 21.844], [4.883, 7.436, 22.132], [6.248, 0.433, 23.605], [2.775, 5.344, 18.574], [3.764, 5.69, 21.844], [4.881, 0.435, 22.13], [0.792, 6.999, 17.712], [9.843, 5.266, 18.233], [7.546, 9.178, 23.233], [3.766, 2.187, 21.842], [0.438, 3.941, 20.093], [9.016, 5.682, 21.844], [6.292, 2.179, 21.646], [8.69, 0.429, 23.655], [5.279, 7.647, 16.511], [6.559, 9.178, 19.404], [2.298, 9.183, 23.237], [1.006, 5.798, 19.439], [3.442, 3.937, 23.656], [5.179, 7.273, 19.913], [7.9, 9.126, 17.839], [8.69, 3.927, 23.654], [4.88, 3.938, 22.13], [8.695, 7.431, 23.661], [7.543, 2.178, 23.231], [6.514, 5.68, 19.438], [7.663, 7.375, 19.599], [2.924, 8.258, 16.879], [2.295, 2.185, 23.232], [3.891, 7.17, 18.317], [0.999, 3.935, 23.606], [9.017, 9.178, 21.844], [1.1, 9.075, 19.555], [9.584, 7.604, 15.852], [10.134, 7.43, 22.136], [10.13, 3.93, 22.131], [1.046, 9.174, 21.653], [7.546, 5.68, 23.233], [2.661, 2.498, 18.59], [3.852, 0.673, 18.484], [3.447, 7.437, 23.663], [3.901, 3.861, 17.784], [10.263, 7.44, 19.99], [4.856, 5.406, 14.735], [4.008, 9.134, 14.403], [6.294, 9.177, 21.649], [6.254, 7.431, 23.606], [6.363, 6.156, 15.744], [5.142, 0.548, 20.063], [6.249, 3.934, 23.604], [2.295, 5.686, 23.236], [7.627, 5.999, 17.43], [1.042, 2.179, 21.648], [7.52, 3.846, 19.056], [1.228, 7.646, 15.897], [6.293, 5.68, 21.648], [5.19, 2.218, 17.966], [1.043, 5.679, 21.65], [6.421, 1.904, 14.468], [8.725, 2.272, 13.214], [3.441, 0.436, 23.655], [9.015, 2.178, 21.84], [3.265, 0.186, 16.621], [1.004, 7.43, 23.611], [1.0, 0.435, 23.606], [7.58, 0.567, 19.388], [0.916, 2.09, 19.504], [2.44, 7.607, 19.679], [10.131, 0.429, 22.131], [0.496, 3.47, 13.047], [2.378, 9.984, 12.133], [9.726, 2.422, 18.386], [4.757, 9.261, 18.358], [8.679, 8.309, 14.479], [8.257, 9.994, 14.708], [7.285, 7.272, 14.437], [3.491, 10.462, 13.389], [8.51, 6.313, 11.832], [7.526, 3.196, 14.071], [9.198, 0.385, 17.973], [1.172, 9.439, 15.062], [8.06, 1.505, 16.639], [1.719, 0.464, 15.684], [8.696, 3.909, 17.447], [5.2, 5.49, 17.816], [7.047, 4.352, 12.907], [2.262, 0.217, 19.546], [4.899, 0.336, 12.338], [7.769, 4.202, 15.524], [5.154, 3.96, 20.016], [4.408, 9.192, 16.129], [7.102, 0.606, 15.451], [2.613, 1.196, 14.306]]}, "structure_after_r2SCAN": {"cell_angstrom": [10.5, 10.5, 29.0], "elements": "Si O O Si O O Si O O O O O O O O O O O Si Si O Si O O O O Si Si O O Si O O Si Si O Si O Si Si O O O O Si Si O O O O O O O Si Si O O O Si Si Si O O Si O O O Si O O O Si O Hf Hf O Hf O O O Hf O O Hf O O O O O O Hf Hf Hf O O O O Hf O Hf Hf O O Hf Hf O O Hf O Hf Hf O Hf O Hf O Hf O O O O O Hf O O Hf O O O Hf O O O O O O O O O O O Hf O Hf O O O O Ge O O Ge O Ge Zr O O Ge Zr O O O O O O Ge Ge O", "tags": "110110010111001001101111011001000100010100000111100100100011011010001010111222122112212221121211222211121221122221121111221122121121211221221112111111111111111111111111", "positions_angstrom": [[5.192, 9.829, 11.049], [3.787, 6.664, 9.874], [6.627, 9.704, 5.48], [10.233, 2.391, 12.395], [10.751, 9.35, 17.7], [6.718, 4.893, 7.674], [4.509, 2.993, 8.387], [5.872, 2.957, 9.266], [7.6, 8.615, 7.772], [1.084, 1.357, 16.894], [5.829, 5.904, 11.522], [6.549, 9.984, 10.153], [5.556, 5.339, 5.337], [1.045, 4.351, 5.998], [6.161, 10.308, 16.052], [8.348, 3.036, 8.337], [1.243, 9.675, 5.611], [7.692, 4.686, 10.166], [1.613, 4.622, 12.322], [0.204, 8.68, 6.388], [5.022, 8.33, 11.64], [1.352, 0.363, 11.324], [3.445, 4.026, 15.791], [0.206, 7.358, 10.386], [4.457, 6.346, 7.456], [1.871, 1.678, 10.487], [5.176, 7.066, 10.634], [7.862, 9.688, 6.557], [9.864, 2.401, 6.3], [1.69, 4.293, 10.72], [4.021, 10.445, 8.497], [7.293, 3.114, 5.889], [2.915, 6.08, 5.364], [1.017, 2.985, 9.985], [3.371, 5.82, 8.519], [4.822, 3.277, 6.808], [7.117, 3.914, 8.918], [0.667, 9.931, 10.242], [1.555, 5.878, 6.253], [7.341, 5.333, 11.587], [3.652, 4.265, 8.937], [3.831, 10.454, 5.376], [1.917, 5.953, 7.834], [3.85, 1.557, 8.586], [6.113, 4.17, 6.335], [3.563, 5.13, 14.572], [6.387, 7.459, 9.615], [0.726, 5.968, 12.512], [0.275, 0.876, 12.417], [1.891, 1.73, 6.229], [5.171, 9.845, 7.515], [3.037, 4.698, 13.083], [8.015, 0.734, 7.046], [0.844, 2.901, 6.734], [10.115, 6.944, 11.855], [9.223, 9.119, 5.879], [2.683, 10.059, 7.661], [0.941, 3.118, 8.347], [10.377, 8.735, 9.567], [7.309, 8.759, 9.356], [2.395, 0.167, 6.174], [2.636, 6.412, 14.955], [9.968, 8.21, 12.881], [8.362, 2.306, 6.866], [3.998, 9.86, 9.952], [4.749, 7.971, 5.458], [0.517, 7.113, 5.996], [4.431, 6.442, 5.842], [8.806, 8.878, 9.924], [0.293, 8.938, 7.995], [10.08, 2.818, 10.802], [5.069, 9.499, 5.916], [10.652, 0.478, 19.715], [6.792, 2.352, 19.358], [9.513, 7.528, 17.809], [4.168, 9.288, 21.594], [5.285, 7.54, 21.883], [6.65, 0.537, 23.355], [3.137, 5.458, 18.332], [4.166, 5.793, 21.595], [5.283, 0.539, 21.88], [1.134, 7.087, 17.471], [10.176, 5.39, 18.029], [7.949, 9.282, 22.984], [4.168, 2.291, 21.593], [0.84, 4.028, 19.82], [9.418, 5.786, 21.595], [6.694, 2.283, 21.397], [9.093, 0.533, 23.406], [5.44, 7.703, 16.291], [6.921, 9.293, 19.182], [2.7, 9.287, 22.988], [1.378, 5.899, 19.201], [3.844, 4.041, 23.407], [5.536, 7.377, 19.67], [8.243, 9.228, 17.618], [9.093, 4.031, 23.404], [5.283, 4.042, 21.881], [9.098, 7.535, 23.412], [7.945, 2.282, 22.981], [6.888, 5.812, 19.213], [8.03, 7.5, 19.407], [3.164, 8.515, 16.816], [2.698, 2.289, 22.983], [4.22, 7.28, 18.108], [1.402, 4.039, 23.357], [9.42, 9.282, 21.594], [1.486, 9.185, 19.296], [9.911, 7.738, 15.644], [10.537, 7.534, 21.886], [10.533, 4.034, 21.881], [1.449, 9.278, 21.404], [7.948, 5.783, 22.984], [3.096, 2.626, 18.452], [4.237, 0.811, 18.306], [3.849, 7.541, 23.414], [4.27, 3.968, 17.569], [10.639, 7.557, 19.75], [5.158, 5.424, 14.569], [4.173, 9.257, 14.282], [6.696, 9.281, 21.4], [6.656, 7.535, 23.357], [6.619, 6.227, 15.61], [5.551, 0.662, 19.828], [6.652, 4.037, 23.355], [2.697, 5.79, 22.987], [7.961, 6.145, 17.244], [1.444, 2.283, 21.399], [7.885, 3.995, 18.858], [1.559, 7.858, 15.718], [6.696, 5.784, 21.399], [5.591, 2.334, 17.731], [1.446, 5.783, 21.401], [6.564, 1.926, 14.369], [8.989, 2.378, 13.398], [3.844, 0.54, 23.405], [9.417, 2.282, 21.591], [3.683, 0.408, 16.418], [1.406, 7.534, 23.362], [1.402, 0.539, 23.356], [7.954, 0.672, 19.176], [1.27, 2.178, 19.179], [2.784, 7.684, 19.481], [10.534, 0.533, 21.882], [0.792, 3.428, 13.052], [2.466, 10.019, 12.118], [9.964, 2.54, 18.201], [5.117, 9.373, 18.161], [8.941, 8.376, 14.292], [8.482, 10.056, 14.357], [7.557, 7.334, 14.317], [3.622, 10.586, 13.288], [8.625, 6.29, 11.831], [7.632, 3.25, 14.019], [9.519, 0.478, 17.78], [1.402, 9.72, 15.013], [8.437, 1.52, 16.357], [2.071, 0.69, 15.632], [9.044, 4.045, 17.242], [5.563, 5.588, 17.591], [7.146, 4.252, 12.743], [2.634, 0.328, 19.322], [5.004, 0.428, 12.219], [7.9, 4.301, 15.421], [5.528, 4.06, 19.773], [4.688, 9.319, 15.975], [7.405, 0.634, 15.229], [2.838, 1.402, 14.175]]}, "run_times": ["melt and quench of 2 cells with the learned potential PET-MAD, 64 runs (168 atoms): 2,061 to 5,232 s each on 4 vCPUs (AMD EPYC, Intel Xeon).", "r²SCAN relaxation, 128 runs (168 atoms): 105 to 713 s each on 16 vCPUs (AMD EPYC, Intel Xeon).", "HSE06 single point, 3 runs (168 atoms): 410 to 518 s each on 16 vCPUs (AMD EPYC)."]}